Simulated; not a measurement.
{"formula": "CrSi2", "space_group": "P6_222", "property": "Pockels effect", "method": {"name": "r²SCAN perturbation theory for χ⁽²⁾, the Raman tensors, the Born charges and the vibrations at Γ, in a clamped cell at 0 K and at low optical frequency", "program": "The DFT code, with our own scripts for combining those by Veithen, Gonze and Ghosez's formula", "known_error": "In our tests on three crystals whose gaps in r²SCAN are under 1.5 eV, CdSe's r was 0.9 times the measured one, GaAs's 1.4 times, and CuCl's had the wrong sign."}, "notes": ["r is in Voigt's notation, with x along a and z along c. Symmetry gives the entries that aren't listed, and all change sign in the inverted crystal.", "Each largest value is over all polarisations of the light and directions of the field. The field's sense, which isn't given, is the one that makes r positive, and its parts' signs follow that.", "A field E changes the refractive index n by −n³rE/2.", "The remaining notes are on the crystal's structure and ground state.", "A real form can lie above another if it is made at high pressure or temperature. DFT can also misrank two forms, as r²SCAN puts rutile above anatase, and hcp Co above bcc.", "r²SCAN puts the magnetic metals Cr, Fe and Co too low in energy beside many of their compounds, so one that has been made can seem unstable, most of all where that element is among its competing phases.", "In an intermetallic compound, boride, carbide or silicide of a transition metal, the gap in r²SCAN can be too wide as well as too narrow."], "caution": "The crystal's structure or ground state is in some doubt; see the notes after the results.", "structure": {"cell": {"a": 4.365, "c": 6.314}, "sites": [["Cr", "3c", 0.5, 0, 0], ["Si", "6i", 0.1661, 0.3322, 0]], "relaxed_in": "r²SCAN", "starting_structure": "a measured one from the Crystallography Open Database"}, "values": {"largest_r_pm_per_V": 0.29, "largest_n3r_pm_per_V": 38.1, "largest_n3r_over_the_permittivity_along_the_field_pm_per_V": 0.67, "of_the_largest_r": {"light_polarised": "at θ = 45° from z, at any φ", "field": "at θ = 90° from z and at the light's φ plus 90°", "electrons_part_pm_per_V": 0.0, "ions_part_pm_per_V": 0.29, "clamped_permittivity_along_the_field": 56.5, "vibrations_that_give_most": [{"frequency_cm-1": 273, "part_pm_per_V": 0.58, "kinetic_energy": "75% on Si and 25% on Cr"}, {"frequency_cm-1": 378, "part_pm_per_V": -0.3, "kinetic_energy": "56% on Si and 44% on Cr"}, {"frequency_cm-1": 323, "part_pm_per_V": 0.14, "kinetic_energy": "60% on Cr and 40% on Si"}]}, "r_pm_per_V": {"r41": 0.29}, "electrons_parts_pm_per_V": {"r41": 0.0}, "ions_parts_pm_per_V": {"r41": 0.29}, "refractive_indices_for_light_polarised": {"across c": 5.321, "along c": 4.875}}, "measured": ["Measured on CrSi2 (P6222): refractive index 2.702 (at 590.4 nm, polycrystalline film).", "Measured on CrSi2 (P6222): refractive index 2.458 (at 400 nm, polycrystalline film).", "Measured on CrSi2 (P6222): refractive index 2.732 (at 619.9 nm, polycrystalline film).", "Measured on CrSi2 (P6222): refractive index 0.314 (at 112.7 nm, polycrystalline film, synchrotron ellipsometry)."], "ground_state": {"method": "r²SCAN", "program": "dft", "energy_above_hull_meV_per_atom": 21, "magnetic_order": "none"}, "notes_on_the_results": {"notes": ["The electrons' response keeps r²SCAN's own gap, which is about 0.6 eV on its k-mesh, though a mesh can miss the band edges. The cell is clamped, as above its acoustic resonances, so the part that a piezoelectric strain adds is left out.", "The product n³r is largest for about the same light and field as r.", "The ratio of n³r to the clamped permittivity along the field is largest for about the same light and field as r.", "The remaining notes are on the crystal's structure and ground state.", "The crystal lies 21 meV per atom above another structure of this formula, one from the Materials Project in space group I4/mmm."]}, "run_times": {"this_property": ["r²SCAN DFPT Raman tensors and χ⁽²⁾ with their ground state (9 atoms, 144 k-points, 1,152-point k-mesh for the field's response in a reduced basis): 8.6 min on 16 vCPUs (Intel Xeon).", "r²SCAN DFPT Γ-point phonons, permittivity and Born charges with their ground state (9 atoms, 486 k-points, 600-point k-mesh for the field's response in a reduced basis): 4.7 min on 16 vCPUs (Intel Xeon).", "Together these used 3.6 vCPU-hours."]}}